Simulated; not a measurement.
{"material": "P6₃/mmc Zr(0001) on I4/m Nb₂₁S₈(100)", "family": "joints between two conductors", "design": {"substrate": "Nb21S8", "film": "Zr", "fit": 1}, "method": "One abrupt interface between two stoichiometric slabs in vacuum, at 0 K, with the film strained to the substrate. Indices are on the axes of each space group's standard setting. Each crystal was relaxed beforehand in r²SCAN+rVV10 in VASP. The learned potential PET-MAD ranked its faces and endings, and with D3 chose the arrangement, and but for magnetic metals and some other magnets set the film's thinning and inner displacements and each slab's far face, which DFT holds as they are. r²SCAN+rVV10 in our DFT code (PAW, 480 eV, dipole correction) relaxed up to 6 Å on each side of the interface, and the same atoms of each slab alone, for up to three pairs of endings. The values are those of the pair with the highest work of separation less the cost of its two cuts, which is the potential's less what the bare slabs gain in DFT.", "check_against_measurements": {"summary": "The works were compared with published values for 30 pairs. The 6 pairs of solid elements, whose values rest on estimated surface energies, were 0.27 J/m² off (root mean square), but the 24 of a metal on a carbide, nitride or boride, mostly measured as liquid drops and then raised by 28% (the median by which the solid metals' calculated surface energies exceed their liquids' measured surface tensions), were 1.3 J/m² too high on average, and their differences hardly beat predicting none (1.15 against 1.26 J/m²). The work functions of 41 faces, nearly all of elements, were 0.31 eV off, and 0.11 eV too low on average. Works between other compounds, and the distance, are unchecked. About a fifth of the library was added after this comparison: most of its magnets, ordered alloys and semimetals, every crystal of over 24 atoms, and those with Pr, Nd or a noble gas.", "properties": {"work of separation": {"bar": "missed, with an error in a change of 1.18 J/m², against a bar of 0.45 and 1.44 for predicting no change", "least_change_taken_as_resolved": "1.45 J/m²"}, "contact potential": {"bar": "missed, with an error in a change of 0.41 eV, against a bar of 0.30 and 0.82 for predicting no change", "least_change_taken_as_resolved": "0.45 eV"}}}, "warnings": ["Only those faces of Nb₂₁S₈ that have small cells were tried, so it may have one of lower energy.", "Nothing tests how far the two crystals would react in time, or whether this interface could be grown. Other faces, endings or oxygen contents can give very different values."], "caution": "Some of these results are doubtful; see the notes after them.", "substrate": {"formula": "Nb21S8", "space_group": "I4/m", "lattice_lengths_A": [16.8, 16.8, 3.359], "face": "(100)", "cells_in_the_ending": 1, "outer_planes_before_relaxing": "NbS, Nb₃ at 0.5 Å, NbS₂ at 1.5 Å, Nb at 1.8 Å", "on_the_relaxed_bare_face": "each element's outermost atom lies at a depth of 0.0 Å for S and 0.2 Å for Nb", "bare_work_function_eV": 3.92}, "film": {"formula": "Zr", "space_group": "P6_3/mmc", "lattice_lengths_A": [3.236, 3.236, 5.14], "face": "(0001)", "cells_in_the_ending": 1, "outer_planes_before_relaxing": "Zr, Zr at 2.6 Å", "note": "The lattice lengths are the unstrained crystal's, and the bare levels the strained film's.", "bare_work_function_eV": 4.35}, "fit": "6 cells of Zr(0001) on 1 of Nb₂₁S₈(100), with [11-20] along [001], in 56.4 Å² and 88 atoms; the film is strained by +3.8% and −0.1% in the plane and −1.3% along its normal", "values": {"work_of_separation_J_per_m2": 3.61, "shortest_distance_across_A": 2.6, "contact_potential_eV": 0.43}, "standard_errors": {}, "definitions": {"work_of_separation_J_per_m2": "The energy to part the interface into two relaxed slabs, with the film still strained.", "shortest_distance_across_A": "The shortest distance between an atom of the substrate and one of the film.", "contact_potential_eV": "The film's work function less the substrate's, on the bare faces that join."}, "search": ["the learned potential PET-MAD, with D3's dispersion, relaxed 32 placings, and has a work of separation of 4.00 J/m² for this one", "Nb₂₁S₈ ends, before relaxing and in one cell of its face, in NbS, Nb₃ at 0.5 Å, NbS₂ at 1.5 Å, Nb at 1.8 Å", "Zr ends, before relaxing and in one cell of its face, in Zr, Zr at 2.6 Å"], "other_endings": [], "bonding": "shortest distance across 2.60 Å (Zr–S, the film's atom first); contacts within 1.17 times their covalent radii and 0.7 Å of both atoms' shortest: Zr–S 12.4 per nm² at 2.60–3.13 Å, Zr–Nb 24.8 per nm² at 2.72–3.38 Å", "structure": {"cell_A": [[3.359, 0.0, 0.0], [0.0, 16.8, 0.0], [0.0, 0.0, 40.96]], "symbols": "Nb S Nb Nb Nb S S Nb Nb Nb S Nb Nb Nb Nb Nb Nb Nb S Nb Nb Nb S S Nb Nb Nb S Nb Nb S Nb Nb Nb S S Nb Nb Nb S Nb Nb Nb Nb Nb Nb Nb S Nb Nb Nb S S Nb Nb Nb S Nb Zr Zr Zr Zr Zr Zr Zr Zr Zr Zr Zr Zr Zr Zr Zr Zr Zr Zr Zr Zr Zr Zr Zr Zr Zr Zr Zr Zr Zr Zr", "substrate_atoms": 58, "positions_from_the_learned_potential_A": [[0.01, 16.41, 6.89], [1.69, 14.49, 6.8], [1.69, 5.26, 7.33], [1.69, 11.93, 7.64], [1.69, 1.81, 7.43], [1.68, 9.43, 7.98], [0.01, 3.57, 8.07], [0.0, 7.48, 8.33], [0.01, 13.76, 8.56], [1.68, 15.96, 9.1], [1.68, 6.04, 9.5], [0.0, 1.37, 9.62], [3.36, 10.68, 9.5], [1.68, 3.72, 10.12], [1.68, 8.41, 10.42], [1.68, 13.02, 10.82], [3.36, 6.15, 11.32], [3.36, 15.41, 11.34], [1.68, 10.68, 11.52], [1.68, 0.83, 11.84], [3.36, 3.11, 12.43], [3.36, 9.22, 12.73], [0.0, 13.22, 12.74], [1.68, 7.32, 12.78], [1.68, 14.84, 13.58], [1.68, 5.07, 13.68], [1.68, 11.61, 13.8], [1.68, 2.27, 14.05], [3.36, 0.32, 14.21], [1.68, 8.08, 15.13], [3.36, 6.13, 15.28], [3.36, 13.59, 15.53], [0.0, 3.34, 15.66], [3.36, 10.36, 15.76], [3.36, 1.08, 16.56], [1.68, 11.98, 16.6], [1.68, 15.98, 16.61], [1.68, 5.29, 16.91], [0.01, 7.55, 17.42], [3.35, 14.55, 17.87], [1.69, 9.78, 17.92], [1.67, 2.19, 18.08], [0.01, 12.2, 18.51], [3.35, 16.77, 19.03], [0.0, 4.55, 19.08], [1.66, 14.59, 19.98], [1.7, 6.98, 19.55], [3.33, 2.25, 20.01], [0.03, 9.25, 20.05], [1.71, 11.42, 20.68], [1.63, 0.79, 21.33], [1.69, 4.84, 21.04], [3.32, 15.73, 21.62], [0.05, 6.51, 21.7], [3.35, 13.14, 21.94], [3.35, 3.41, 22.14], [0.07, 10.58, 22.4], [1.75, 8.77, 22.19], [2.51, 11.52, 34.16], [0.84, 10.64, 31.76], [2.53, 11.51, 29.18], [0.79, 10.67, 26.75], [1.77, 11.62, 24.08], [0.83, 8.72, 34.16], [2.52, 7.84, 31.76], [0.85, 8.71, 29.18], [2.2, 7.74, 26.77], [0.17, 8.66, 24.44], [2.51, 5.92, 34.16], [0.84, 5.04, 31.76], [2.53, 5.91, 29.18], [0.44, 5.04, 26.6], [1.86, 5.84, 23.98], [0.83, 3.12, 34.16], [2.52, 2.24, 31.76], [0.85, 3.11, 29.18], [2.73, 2.06, 26.83], [1.44, 2.94, 24.5], [2.51, 0.32, 34.16], [0.84, 16.24, 31.76], [2.53, 0.31, 29.18], [1.23, 16.17, 26.5], [3.21, 0.52, 23.92], [0.83, 14.32, 34.16], [2.52, 13.44, 31.76], [0.85, 14.31, 29.18], [3.09, 13.51, 26.18], [1.61, 14.85, 23.48]], "relaxed_positions_A": [[0.01, 16.41, 6.89], [1.69, 14.49, 6.8], [1.69, 5.26, 7.33], [1.69, 11.93, 7.64], [1.69, 1.81, 7.43], [1.68, 9.43, 7.98], [0.01, 3.57, 8.07], [0.0, 7.48, 8.33], [0.01, 13.76, 8.56], [1.68, 15.96, 9.1], [1.68, 6.04, 9.5], [0.0, 1.37, 9.62], [3.36, 10.68, 9.5], [1.68, 3.72, 10.12], [1.68, 8.41, 10.42], [1.68, 13.02, 10.82], [3.36, 6.15, 11.32], [3.36, 15.41, 11.34], [1.68, 10.68, 11.52], [1.68, 0.83, 11.84], [3.36, 3.11, 12.43], [3.36, 9.22, 12.73], [0.0, 13.22, 12.74], [1.68, 7.32, 12.78], [1.68, 14.84, 13.58], [1.68, 5.07, 13.68], [1.68, 11.61, 13.8], [1.68, 2.27, 14.05], [3.36, 0.32, 14.21], [1.68, 8.08, 15.13], [3.36, 6.13, 15.28], [3.36, 13.59, 15.53], [0.0, 3.34, 15.66], [3.36, 10.36, 15.76], [3.36, 1.08, 16.56], [1.68, 11.98, 16.6], [1.68, 15.98, 16.61], [1.68, 5.29, 16.91], [0.01, 7.56, 17.44], [3.35, 14.53, 17.87], [1.69, 9.76, 17.96], [1.67, 2.21, 18.09], [0.01, 12.18, 18.5], [3.35, 16.78, 18.99], [0.0, 4.54, 19.09], [1.66, 14.61, 19.93], [1.69, 6.98, 19.57], [3.33, 2.26, 20.03], [0.03, 9.24, 20.09], [1.71, 11.44, 20.7], [1.64, 0.79, 21.3], [1.7, 4.81, 21.04], [3.31, 15.71, 21.61], [0.04, 6.47, 21.75], [3.36, 13.15, 21.93], [3.38, 3.39, 22.2], [0.07, 10.61, 22.43], [1.75, 8.78, 22.25], [2.39, 11.61, 34.21], [0.71, 10.73, 31.81], [2.4, 11.59, 29.23], [0.43, 10.66, 26.78], [1.77, 11.6, 24.17], [0.71, 8.81, 34.21], [2.39, 7.93, 31.81], [0.72, 8.79, 29.23], [2.12, 7.76, 26.82], [0.19, 8.63, 24.48], [2.39, 6.01, 34.21], [0.71, 5.13, 31.81], [2.4, 5.99, 29.23], [0.44, 5.07, 26.68], [1.91, 5.8, 24.01], [0.71, 3.21, 34.21], [2.39, 2.33, 31.81], [0.72, 3.19, 29.23], [2.78, 2.04, 26.89], [1.49, 2.96, 24.61], [2.39, 0.41, 34.21], [0.71, 16.33, 31.81], [2.4, 0.39, 29.23], [1.38, 16.15, 26.47], [3.23, 0.51, 23.97], [0.71, 14.41, 34.21], [2.39, 13.53, 31.81], [0.72, 14.39, 29.23], [3.18, 13.57, 26.14], [1.62, 14.86, 23.49]], "largest_force_eV_per_A": 0.058}, "notes_on_the_results": {"warnings": ["The joined cell has rearranged, moving an atom of Zr in Zr by 1.2 Å, and another search could end elsewhere."]}, "run_times": ["structure search with the learned potential PET-MAD and D3 (88 atoms): 239 s on 16 vCPUs (AMD EPYC).", "r²SCAN+rVV10 relaxation of a slab in our DFT code, 2 runs (58 to 88 atoms): 121 to 432 s each on 16 vCPUs (Intel Xeon).", "r²SCAN+rVV10 single point of a slab in our DFT code, 2 runs (58 to 88 atoms): 80 to 341 s each on 16 vCPUs (Intel Xeon).", "r²SCAN+rVV10 relaxation of a slab in our DFT code (30 atoms): 103 s on 16 vCPUs (Intel Xeon).", "r²SCAN+rVV10 single point of a slab in our DFT code (30 atoms): 70 s on 16 vCPUs (Intel Xeon)."]}